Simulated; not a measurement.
{"formula": "TlPbPuBr6", "space_group": "P-31c", "property": "electric field gradients and quadrupole couplings", "method": {"name": "r²SCAN+U (U = 1 eV on Pu)", "program": "dft", "known_error": "In our tests on 74 crystals, none a known magnet or with a U, 83 quadrupole couplings lay typically 10% from the measured ones, but small ones can be far off, and in four salts with nearly degenerate d orbitals Fe's Mössbauer splittings were mostly 1.6 to 3 times too large."}, "notes": ["The gradients are for atoms at rest. Vzz is the tensor's principal value of largest size. A coupling is the size of eQVzz/h, for the isotope's tabulated quadrupole moment Q (Stone, IAEA, INDC(NDS)-0833, 2021).", "Spin–orbit coupling is left out, which can move the gradients at and beside Tl, Pb and Pu. In our tests it moved some heavy elements' by next to nothing, and Bi's in Bi₂Se₃ by over half.", "We haven't compared a gradient at Tl and Pb with measurement, so the known error doesn't cover it.", "The remaining notes are on the crystal's structure and ground state.", "With spin–orbit coupling a gap in r²SCAN+U is usually too narrow, so it needn't be nearer the real one than the gap without.", "r²SCAN+U can choose the wrong magnetic order, or give one to a crystal that really has none."], "caution": "The crystal's structure or ground state is in some doubt; see the notes after the results.", "values": {"sites": {"Tl": {"Vzz_1e21_V_per_m2": 0.85, "asymmetry": 0.71}, "Pb": {"Vzz_1e21_V_per_m2": 2.78, "asymmetry": 0.14}, "Pu": {"Vzz_1e21_V_per_m2": null}, "Br": {"Vzz_1e21_V_per_m2": -12.1, "asymmetry": 0.22, "isotope": "79Br", "quadrupole_coupling_size_MHz": 90.3, "highest_NQR_line_MHz": 45.5}}}, "structure": {"cell": {"a": 7.694, "c": 13.909}, "sites": [["Tl", "2b", 0, 0, 0], ["Pb", "2c", "1/3", "2/3", 0.25], ["Pu", "2d", "2/3", "1/3", 0.25], ["Br", "12i", 0.0141, 0.3702, 0.631]], "relaxed_in": "r²SCAN+U (U = 1 eV on Pu)", "starting_structure": "a calculated one from the Alexandria database"}, "ground_state": {"method": "r²SCAN+U", "program": "dft", "energy_above_hull_meV_per_atom": 20, "magnetic_order": "ferromagnetic", "kind_of_order_is_decided_in_this_method": false}, "notes_on_the_results": {"notes": ["In 10²¹ V/m², Vzz comes out as +6.22 (asymmetry 0.00) at Pu. That isn't given as a value, since the f shell may be partly filled, and this calculation can't be relied on for which of its orbitals are filled.", "By Löwdin's projections, Br's p orbital along the axis of Vzz holds 1.87 electrons, and the two across it 1.74 each on average. These counts move charge from anions to cations, so they compare only between sites with like neighbours, and to about 0.03 electron. In our tests an imbalance of under 0.2 electron followed the gradient poorly.", "The gradients are those of the magnetic state, whose order, uneven filling of the orbitals or slight distortion can give a site a gradient or an asymmetry that the structure's symmetry forbids. Where it makes a site's atoms differ, the largest is given. Vzz runs from −12.1 to −11.0 at Br. An NQR line leaves out the hyperfine field of that order, which would split it.", "The remaining notes are on the crystal's structure and ground state.", "The ground state's moments on plutonium are the spins alone, without the orbital moments that spin–orbit coupling brings. The real moments on plutonium, and their order, may be quite different, or they may vanish.", "The magnetic order is undecided, since the lowest states are too close to rank with confidence. The spins lie 7.7 Å or more apart and hardly couple, so they would be paramagnetic at all but the lowest temperatures.", "The gap depends on the order: in r²SCAN+U and on the same k-points, another state, with opposed spins and no net moment, has a gap that is 0.07 eV wider.", "An order of the f orbitals shifts atoms by up to 0.02 Å, which is averaged out in the structure that is given.", "The electrons with a U may settle in several states, and this is the lowest that a search found in this cell."]}, "run_times": {"this_property": ["r²SCAN+U single point with electric field gradients (18 atoms, 60 k-points, spin-polarised): 1.8 min on 16 vCPUs (Intel Xeon).", "r²SCAN+U single point (18 atoms, 60 k-points, spin-polarised): 84 s on 16 vCPUs (Intel Xeon).", "Together these used 51 vCPU-minutes."]}}